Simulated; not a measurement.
{"formula": "CsNaAc2O4", "space_group": "Cmcm", "property": "Bader charges", "method": {"name": "r²SCAN, with Bader's analysis of the density", "program": "our DFT code", "known_error": "In our tests on over 100 crystals, our DFT code's and VASP's mean charges of an element differed by 0.01 e in the median, and by about 0.3 e at most, in perchlorates, where our DFT code's match a calculation with all the electrons."}, "notes": ["A Bader charge is not an oxidation state: in a salt it's usually smaller, and in an alloy it also counts how the atoms share the space.", "Our own script averages the atoms' charges, and gives any maximum of the density on a bond between two like atoms of a non-metal or metalloid to those atoms.", "The values leave out spin–orbit coupling.", "The remaining notes are on the crystal's structure and ground state.", "The gap in r²SCAN is typically 20 to 30% too narrow, by our tests.", "With spin–orbit coupling a gap in r²SCAN is usually too narrow, so it needn't be nearer the real one than the gap without."], "values": {"mean_charges_e": {"Cs": 0.79, "Na": 0.83, "Ac": 2.17, "O": -1.49}, "mean_basin_volumes_Å3": {"Cs": 35.9, "Na": 7.9, "Ac": 23.6, "O": 18.3}}, "structure": {"cell": {"a": 3.916, "b": 12.884, "c": 13.022}, "sites": [["Cs", "4c", 0, 0.0895, 0.25], ["Na", "4c", 0, 0.8097, 0.25], ["Ac", "8f", 0, 0.3676, 0.0569], ["O", "4a", 0, 0, 0], ["O", "4c", 0, 0.3994, 0.25], ["O", "8f", 0, 0.2484, 0.5903]], "relaxed_in": "r²SCAN", "starting_structure": "a calculated one from the Alexandria database"}, "ground_state": {"method": "r²SCAN", "program": "our DFT code", "energy_above_hull_meV_per_atom": 37, "magnetic_order": "none"}, "run_times": {"this_property": ["Our DFT code, r²SCAN single point with Bader charges (16 atoms, 180 k-points): 63 s on 4 vCPUs (Intel Xeon)."]}}